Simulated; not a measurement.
{"material": "amorphous SiO₂/largely crystalline HfO₂ with an oxide layer of 50% B and 50% Sr", "family": "dipole layers between amorphous silica and largely crystalline hafnia", "design": {"dopant": "B", "codopant": "Sr", "share": 50}, "added_cations_1e14_per_cm2": {"B": 3.63, "Sr": 3.63}, "method": "Learned potentials made this structure. NEP89 quenched the two films, and PET-MAD relaxed them, and then, with every mass set to 25 u, melted the middle of the stack at 5000 K, held it at 3200 K for 4.5 ps, cooled it to 1400 K in 9 ps and then to 100 K, and relaxed it. r²SCAN at 500 eV (PAW, Γ point, dipole correction) then relaxed it for up to 12 steps, towards 0.12 eV/Å. Atoms tagged 0 stayed where the potentials put them, and those tagged 2 moved as one body. The undoped stacks' and crystalline oxides' values were calculated beforehand in the DFT code, with the same PAW files. A threshold shift is the vacuum step of a blank, which is the same stack with a layer of HfO₂, less this stack's.", "check_against_measurements": "This method missed its check: for six elements, differences between mean shifts were 0.32 V off, where 0.25 was allowed and predicting no change gives 0.44. That supports a large change's direction, and not its size. The other quantities are unchecked. No measured shift was compared for B. Measured with Sr alone, in other stacks: the most negative of five caps of unknown dose (Kirsch et al., Applied Physics Letters, 2008), whose shifts were 0.25 to 0.6 V in size (Sivasubramani et al., VLSI Symposium 2007).", "limits": "There is no silicon channel, gate metal or fixed charge, and the layer was put at the interface by hand. The potentials have no explicit long-range electrostatics. PET-MAD's energies favour large dipoles more than r²SCAN's do, so it probably exaggerates differences between layers. The slab's free faces can set its gap. The melt's height is fixed by an assumed volume for each oxide, which the added thickness mostly repeats.", "note": "This is one small glass. Its step scatters from glass to glass by 0.6 to 1.2 V, depending on the layer, so only the mean of many is a prediction. A state's shares are as the DFT code divides it among the atoms, and another division would give other shares.", "zero_of_the_shifts": "The blank only adds HfO₂ to HfO₂, which should shift nothing, yet its vacuum step lies 0.26 ± 0.05 V from that of the stack with no layer, for an unknown cause. So the zero of these shifts is unsure by about that much, and those from the blank were mostly more negative than the measured ones.", "threshold_shift_of_all_cells_V": {"mean": -0.779, "standard_error": 0.09, "cells": 127, "mean_from_the_stack_with_no_layer": -0.516}, "r2SCAN": {"vacuum_step_hafnia_less_silica_eV": 0.634, "slab_gap_eV": 3.312, "highest_filled_state_shares": {"O": 0.95, "Si": 0.0, "Hf": 0.05, "B": 0.0, "Sr": 0.0}, "lowest_empty_state_shares": {"O": 0.64, "Si": 0.26, "Hf": 0.0, "B": 0.0, "Sr": 0.09}, "threshold_shift_V": -2.274, "largest_force_left_eV_per_angstrom": 0.113, "dopants": {"B": {"effective_coordination_number": 3.16, "oxygen_bond_angstrom": 1.401, "share_of_its_oxygens_on_Si": 0.36, "share_of_its_oxygens_on_Hf": 0.45}, "Sr": {"effective_coordination_number": 3.94, "oxygen_bond_angstrom": 2.448, "share_of_its_oxygens_on_Si": 0.42, "share_of_its_oxygens_on_Hf": 0.47}}, "Si_O_Si_bridges": 43, "oxygens_on_one_Si": 10, "O_O_bonds": 0}, "HSE06_on_that_structure": {"vacuum_step_hafnia_less_silica_eV": 0.555, "slab_gap_eV": 4.306}, "structure_from_the_learned_potentials": {"cell_angstrom": [10.5, 10.5, 29.0], "elements": "O O Si O Si O Si O O O O Si O Si O O Si O O O O O O Si O O O O Si O O O Si Si Si O O Si O O Si O Si O O Si Si O O Si O Si Si O Si Si O O O O O O O O O O O Si O O Si Si O O Hf Hf O O O Hf Hf O O O O Hf Hf O Hf O Hf Hf O O O O O O O Hf Hf O O O O O O O O O Hf Hf O O O Hf Hf O O Hf O Hf O O O O Hf O Hf Hf O Hf Hf O O O O O Hf O Hf O O O O O O O B Sr O Sr O O O Sr B B B Sr O O", "tags": "000011001110110101010000001100001000010110110011101011110100011001001010111221221112122122212111212211112111122112121222212221112221122212121221111111111111111111", "positions_angstrom": [[2.664, 7.051, 7.555], [5.564, 3.476, 8.026], [6.219, 0.589, 7.056], [2.446, 10.055, 8.966], [2.235, 4.144, 10.72], [5.825, 9.793, 12.896], [6.163, 3.412, 6.526], [1.375, 8.033, 5.522], [4.677, 10.312, 19.702], [6.922, 6.693, 10.227], [9.988, 9.566, 12.825], [8.824, 4.387, 7.344], [7.281, 7.922, 14.212], [7.955, 2.66, 15.104], [7.292, 1.156, 8.168], [0.287, 6.496, 12.013], [5.41, 6.345, 6.032], [4.214, 6.975, 9.962], [6.736, 7.254, 5.723], [10.492, 10.181, 10.189], [0.376, 8.959, 7.774], [8.032, 5.595, 8.024], [9.531, 3.603, 8.584], [0.558, 3.048, 8.606], [3.46, 4.846, 8.605], [6.916, 9.828, 6.322], [6.57, 3.098, 15.743], [5.768, 1.115, 11.03], [0.179, 8.973, 6.175], [4.008, 6.889, 5.338], [3.392, 2.081, 8.626], [5.607, 4.732, 5.708], [0.628, 5.138, 12.851], [7.649, 8.38, 6.514], [3.836, 6.4, 8.482], [9.908, 4.815, 6.203], [5.872, 1.86, 6.059], [9.544, 10.382, 11.518], [5.21, 6.528, 7.631], [1.353, 8.041, 10.083], [9.624, 2.589, 12.879], [7.77, 8.082, 8.124], [5.572, 7.443, 10.77], [9.579, 6.792, 9.708], [9.162, 8.438, 5.876], [3.307, 0.58, 8.004], [8.079, 6.828, 9.075], [9.499, 1.54, 11.614], [9.941, 4.11, 12.392], [0.934, 4.253, 6.098], [2.01, 4.411, 12.303], [4.21, 3.451, 8.89], [6.38, 10.214, 11.393], [8.674, 1.261, 15.503], [0.975, 9.349, 9.204], [5.888, 8.303, 13.668], [0.987, 2.714, 5.476], [3.811, 3.618, 10.537], [1.383, 4.032, 7.627], [1.86, 5.415, 5.464], [4.829, 0.07, 7.752], [1.227, 2.998, 10.074], [7.991, 10.042, 11.165], [2.594, 0.757, 6.549], [7.766, 3.491, 6.544], [8.049, 4.938, 17.346], [0.278, 0.039, 5.669], [2.464, 6.873, 5.935], [5.301, 7.338, 12.382], [0.528, 1.597, 7.858], [0.531, 6.69, 10.439], [1.073, 1.298, 6.328], [2.035, 8.878, 18.693], [2.035, 1.307, 18.796], [8.825, 5.254, 19.459], [2.472, 8.682, 23.241], [1.002, 8.685, 21.848], [4.747, 8.457, 14.852], [8.973, 8.693, 21.64], [2.474, 1.68, 23.24], [8.531, 8.645, 19.471], [10.073, 10.493, 19.924], [4.924, 6.988, 19.955], [1.326, 10.433, 23.662], [10.497, 7.859, 14.402], [2.473, 5.178, 23.238], [10.39, 3.431, 22.125], [7.488, 1.6, 17.898], [7.727, 5.183, 23.225], [3.771, 6.931, 23.611], [5.136, 6.932, 22.135], [3.798, 1.82, 19.525], [3.77, 10.431, 23.616], [7.652, 3.564, 19.472], [7.704, 6.848, 19.529], [9.993, 8.658, 17.969], [8.973, 1.682, 21.643], [7.486, 10.497, 19.901], [1.005, 5.181, 21.842], [5.134, 10.432, 22.138], [4.104, 5.156, 19.514], [4.122, 7.382, 16.908], [7.367, 9.042, 17.799], [2.669, 3.671, 19.426], [3.719, 8.686, 21.655], [0.306, 2.083, 13.821], [4.888, 4.732, 17.723], [5.075, 3.398, 20.067], [4.99, 1.849, 17.944], [6.248, 8.683, 21.842], [5.137, 3.431, 22.135], [0.981, 3.298, 18.501], [10.131, 3.315, 20.05], [6.251, 1.68, 21.848], [9.434, 6.189, 15.798], [10.392, 6.932, 22.124], [0.737, 10.369, 18.238], [9.024, 6.935, 23.593], [6.58, 10.43, 23.66], [7.726, 8.684, 23.227], [8.976, 5.184, 21.64], [3.929, 8.306, 18.8], [1.326, 3.432, 23.662], [9.022, 10.435, 23.603], [3.722, 1.679, 21.654], [10.112, 1.786, 17.947], [0.145, 1.881, 15.809], [1.773, 8.908, 13.074], [7.728, 1.681, 23.231], [10.388, 10.435, 22.128], [3.771, 3.428, 23.611], [6.233, 0.094, 18.271], [8.709, 1.712, 19.541], [6.251, 5.183, 21.841], [6.581, 3.436, 23.656], [1.329, 6.93, 23.656], [2.68, 6.411, 18.775], [9.021, 3.434, 23.596], [0.847, 7.076, 18.281], [3.722, 5.178, 21.655], [6.418, 3.43, 17.76], [1.004, 1.683, 21.846], [6.582, 6.934, 23.655], [9.14, 3.776, 15.588], [4.767, 9.52, 17.118], [8.088, 2.688, 13.458], [5.646, 9.042, 10.467], [10.202, 6.999, 20.004], [8.896, 5.028, 16.26], [7.528, 2.34, 10.017], [0.862, 5.531, 14.379], [3.012, 5.296, 16.057], [1.534, 5.487, 10.025], [0.741, 0.086, 16.248], [0.084, 5.142, 18.279], [3.355, 9.841, 11.808], [0.521, 8.714, 13.441], [0.252, 6.631, 15.207], [4.592, 8.459, 16.227], [8.734, 9.001, 15.7], [1.156, 6.872, 16.304], [1.45, 3.256, 16.545]]}, "structure_after_r2SCAN": {"cell_angstrom": [10.5, 10.5, 29.0], "elements": "O O Si O Si O Si O O O O Si O Si O O Si O O O O O O Si O O O O Si O O O Si Si Si O O Si O O Si O Si O O Si Si O O Si O Si Si O Si Si O O O O O O O O O O O Si O O Si Si O O Hf Hf O O O Hf Hf O O O O Hf Hf O Hf O Hf Hf O O O O O O O Hf Hf O O O O O O O O O Hf Hf O O O Hf Hf O O Hf O Hf O O O O Hf O Hf Hf O Hf Hf O O O O O Hf O Hf O O O O O O O B Sr O Sr O O O Sr B B B Sr O O", "tags": "000011001110110101010000001100001000010110110011101011110100011001001010111221221112122122212111212211112111122112121222212221112221122212121221111111111111111111", "positions_angstrom": [[2.664, 7.051, 7.555], [5.564, 3.476, 8.026], [6.219, 0.589, 7.056], [2.446, 10.055, 8.966], [2.242, 4.14, 10.702], [5.845, 9.795, 12.83], [6.163, 3.412, 6.526], [1.375, 8.033, 5.522], [4.698, 10.276, 19.583], [6.92, 6.688, 10.204], [10.008, 9.567, 12.788], [8.824, 4.387, 7.344], [7.327, 7.916, 14.092], [7.942, 2.644, 14.973], [7.292, 1.156, 8.168], [0.301, 6.496, 11.973], [5.41, 6.345, 6.032], [4.215, 6.961, 9.951], [6.736, 7.254, 5.723], [10.485, 10.139, 10.156], [0.376, 8.959, 7.774], [8.032, 5.595, 8.024], [9.531, 3.603, 8.584], [0.558, 3.048, 8.606], [3.46, 4.846, 8.605], [6.916, 9.828, 6.322], [6.558, 3.059, 15.616], [5.787, 1.109, 10.967], [0.179, 8.973, 6.175], [4.008, 6.889, 5.338], [3.392, 2.081, 8.626], [5.607, 4.732, 5.708], [0.609, 5.118, 12.787], [7.649, 8.38, 6.514], [3.836, 6.4, 8.482], [9.908, 4.815, 6.203], [5.872, 1.86, 6.059], [9.548, 10.364, 11.484], [5.21, 6.528, 7.631], [1.384, 8.004, 10.034], [9.627, 2.6, 12.772], [7.77, 8.082, 8.124], [5.569, 7.455, 10.739], [9.588, 6.797, 9.676], [9.162, 8.438, 5.876], [3.307, 0.58, 8.004], [8.086, 6.829, 9.073], [9.515, 1.52, 11.529], [9.94, 4.108, 12.243], [0.934, 4.253, 6.098], [2.016, 4.404, 12.274], [4.21, 3.451, 8.89], [6.389, 10.203, 11.328], [8.675, 1.239, 15.318], [0.993, 9.327, 9.202], [5.919, 8.305, 13.606], [0.987, 2.714, 5.476], [3.822, 3.625, 10.526], [1.383, 4.032, 7.627], [1.86, 5.415, 5.464], [4.829, 0.07, 7.752], [1.251, 2.973, 10.058], [7.997, 10.019, 11.124], [2.594, 0.757, 6.549], [7.766, 3.491, 6.544], [8.042, 4.874, 17.221], [0.278, 0.039, 5.669], [2.464, 6.873, 5.935], [5.305, 7.342, 12.336], [0.528, 1.597, 7.858], [0.542, 6.678, 10.409], [1.073, 1.298, 6.328], [2.061, 8.863, 18.532], [2.051, 1.281, 18.636], [8.854, 5.215, 19.311], [2.499, 8.639, 23.08], [1.029, 8.642, 21.686], [4.763, 8.457, 14.753], [9.0, 8.65, 21.479], [2.501, 1.637, 23.079], [8.575, 8.609, 19.323], [10.106, 10.459, 19.755], [4.974, 6.943, 19.795], [1.354, 10.39, 23.501], [10.476, 7.817, 14.331], [2.5, 5.135, 23.077], [10.417, 3.388, 21.964], [7.509, 1.564, 17.754], [7.754, 5.14, 23.064], [3.798, 6.888, 23.45], [5.163, 6.889, 21.974], [3.811, 1.782, 19.377], [3.797, 10.388, 23.455], [7.681, 3.522, 19.341], [7.748, 6.815, 19.354], [10.026, 8.633, 17.807], [9.0, 1.639, 21.482], [7.513, 10.458, 19.766], [1.032, 5.138, 21.681], [5.161, 10.389, 21.977], [4.127, 5.122, 19.364], [4.136, 7.349, 16.792], [7.409, 9.027, 17.647], [2.701, 3.635, 19.258], [3.746, 8.643, 21.494], [0.327, 2.117, 13.694], [4.878, 4.682, 17.559], [5.114, 3.356, 19.881], [4.998, 1.784, 17.791], [6.276, 8.64, 21.681], [5.164, 3.388, 21.974], [1.009, 3.261, 18.354], [10.163, 3.263, 19.89], [6.278, 1.637, 21.687], [9.441, 6.157, 15.731], [10.419, 6.889, 21.963], [0.765, 10.336, 18.074], [9.051, 6.892, 23.432], [6.607, 10.387, 23.499], [7.753, 8.64, 23.066], [9.004, 5.141, 21.479], [3.95, 8.283, 18.708], [1.353, 3.389, 23.501], [9.049, 10.392, 23.442], [3.75, 1.636, 21.493], [10.123, 1.754, 17.775], [0.145, 1.861, 15.689], [1.768, 8.831, 13.01], [7.755, 1.638, 23.07], [10.415, 10.392, 21.967], [3.798, 3.385, 23.45], [6.262, 0.056, 18.156], [8.734, 1.675, 19.395], [6.278, 5.14, 21.68], [6.608, 3.393, 23.495], [1.356, 6.886, 23.495], [2.707, 6.404, 18.677], [9.048, 3.391, 23.435], [0.88, 7.052, 18.153], [3.75, 5.135, 21.494], [6.411, 3.377, 17.662], [1.032, 1.64, 21.685], [6.609, 6.891, 23.494], [9.131, 3.754, 15.446], [4.798, 9.486, 17.008], [8.081, 2.697, 13.317], [5.66, 9.039, 10.403], [10.222, 6.972, 19.843], [8.889, 4.987, 16.15], [7.553, 2.337, 10.04], [0.824, 5.477, 14.31], [3.046, 5.266, 15.909], [1.521, 5.458, 9.986], [0.768, 0.069, 16.07], [0.115, 5.105, 18.136], [3.386, 9.902, 11.962], [0.518, 8.664, 13.397], [0.242, 6.586, 15.142], [4.606, 8.428, 16.135], [8.758, 9.039, 15.596], [1.187, 6.834, 16.189], [1.47, 3.219, 16.395]]}, "run_times": ["melt and quench of 2 cells with the learned potential PET-MAD, 64 runs (162 atoms): 2,868 to 6,389 s each on 4 vCPUs (AMD EPYC).", "r²SCAN relaxation, 128 runs (162 atoms): 114 to 1,656 s each on 16 vCPUs (AMD EPYC, Intel Xeon).", "HSE06 single point, 4 runs (162 atoms): 556 to 766 s each on 16 vCPUs (AMD EPYC, Intel Xeon)."]}